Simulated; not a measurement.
{"material": "amorphous Ge₁O₁.₇₁N₀.₁₉ on GaN", "family": "amorphous insulators on GaN and silicon carbide", "design": {"channel": "GaN", "host": "Ge", "guest": null, "share": 0.5, "nitrogen": 0.1}, "what": "one periodic stack of amorphous Ge₁O₁.₇₁N₀.₁₉ and GaN(0001), with two interfaces", "formula": "Ga120Ge42H18N128O81", "method": "Quenched from the melt with the learned potential PET-MAD, and partly relaxed in r²SCAN with the channel's inner planes held. The barriers use this stack's line-up, HSE06 edges for the channel, and dielectric-dependent PBE0 edges for the vibrating glass. The channel is two mirrored halves, whose backs are capped with hydrogen and face each other across a gap.", "check_against_measurements": {"summary": "Barriers for holes were compared with 18 photoemission values from three groups, mostly of simple oxides on GaN. A change of insulator within one group's values was 0.63 eV off, against 1.03 eV for predicting no change, but among the metal oxides alone it was hardly better than predicting no change. Barriers for electrons failed the same check (1.6 eV off, no better than no change), and oxynitrides, the interface's own dipole and the other properties are unchecked.", "properties": {"barrier for holes": {"bar": "missed, with an error in a change of 0.63 eV, where 0.5 was allowed and predicting no change gives 1.03", "least_change_taken_as_resolved": "0.65 eV"}}, "failed": {"barrier for electrons": "an error in a change of 1.63 eV, against a bar of 0.50 and 1.60 for predicting no change"}}, "known_limit": "Against 12 measured cases on GaN and SiC, ten of this method's conduction edges were within about 0.8 eV, as often high as low. MgO's was about 3 eV too low, and that of an oxide of Al and Ti 1.5 eV too high. So a change in the barrier for electrons between insulators was no better than predicting none.", "caveats": ["By our own rule, a cell is partly crystallised if its cations' strongest Bragg peak is over half a perfect crystal's. Glassy ones have 0.15 to 0.4 of it, and some lie between.", "The hybrid's gaps of these glasses can miss those of real films by about 2 eV either way. Silica's is 9.9 eV against a measured 8.9 (Afanas'ev and Stesmans, 2000), and MgO's barriers on GaN are 2.3 eV for holes and 0.1 for electrons, against a measured 1.2 and 2.8 (Supardan and colleagues, 2019)."], "quench_ps": 14.7, "partly_crystallised": false, "strongest_bragg_peak_of_the_cations": 0.271, "barriers_ev": {"electrons": 0.84, "holes": 1.847}, "r2scan_gap_at_one_k_point_ev": 2.204, "largest_force_left_ev_angstrom": 0.052, "structure_from_learned_potential": {"lattice_angstrom": [[9.567, 5.524, 0.0], [-9.567, 5.524, 0.0], [0.0, 0.0, 48.938]], "sites_fractional": [["Ga", 0.9996, 0.4974, 0.5706], ["Ga", 0.1681, 0.8295, 0.576], ["Ga", 0.0061, 0.0064, 0.5757], ["Ga", 0.1715, 0.3353, 0.5713], ["Ga", 0.3356, 0.6653, 0.5729], ["Ga", 0.3344, 0.1637, 0.5707], ["Ga", 0.4985, 0.493, 0.5757], ["Ga", 0.6645, 0.8319, 0.5744], ["Ga", 0.502, 0.004, 0.5755], ["Ga", 0.6703, 0.3336, 0.5708], ["Ga", 0.8341, 0.6678, 0.5737], ["Ga", 0.834, 0.1624, 0.5726], ["N", 0.1667, 0.6644, 0.5598], ["N", 0.3322, 0.993, 0.5605], ["N", 0.1679, 0.1662, 0.559], ["N", 0.3399, 0.5019, 0.5597], ["N", 0.5005, 0.8367, 0.5611], ["N", 0.5041, 0.3329, 0.5593], ["N", 0.6646, 0.6642, 0.5618], ["N", 0.8343, 0.995, 0.5608], ["N", 0.6684, 0.1658, 0.5599], ["N", 0.8349, 0.5018, 0.5593], ["N", 0.0032, 0.8361, 0.5624], ["N", 0.9994, 0.3308, 0.5597], ["Ga", 0.1674, 0.6675, 0.5203], ["Ga", 0.3332, 0.9979, 0.5208], ["Ga", 0.166, 0.1658, 0.5199], ["Ga", 0.3351, 0.5007, 0.5203], ["Ga", 0.5003, 0.8344, 0.521], ["Ga", 0.5004, 0.3341, 0.5199], ["Ga", 0.6657, 0.666, 0.5213], ["Ga", 0.8337, 0.9985, 0.5209], ["Ga", 0.6662, 0.1656, 0.5202], ["Ga", 0.8334, 0.5007, 0.5197], ["Ga", 0.0013, 0.8345, 0.5216], ["Ga", 0.9997, 0.3326, 0.5199], ["N", 0.0, 0.5, 0.5072], ["N", 0.1667, 0.8333, 0.5072], ["N", 0.0, 0.0, 0.5072], ["N", 0.1667, 0.3333, 0.5072], ["N", 0.3333, 0.6667, 0.5072], ["N", 0.3333, 0.1667, 0.5072], ["N", 0.5, 0.5, 0.5072], ["N", 0.6667, 0.8333, 0.5072], ["N", 0.5, 0.0, 0.5072], ["N", 0.6667, 0.3333, 0.5072], ["N", 0.8333, 0.6667, 0.5072], ["N", 0.8333, 0.1667, 0.5072], ["Ga", 0.0, 0.5, 0.4672], ["Ga", 0.1667, 0.8333, 0.4672], ["Ga", 0.0, 0.0, 0.4672], ["Ga", 0.1667, 0.3333, 0.4672], ["Ga", 0.3333, 0.6667, 0.4672], ["Ga", 0.3333, 0.1667, 0.4672], ["Ga", 0.5, 0.5, 0.4672], ["Ga", 0.6667, 0.8333, 0.4672], ["Ga", 0.5, 0.0, 0.4672], ["Ga", 0.6667, 0.3333, 0.4672], ["Ga", 0.8333, 0.6667, 0.4672], ["Ga", 0.8333, 0.1667, 0.4672], ["N", 0.1667, 0.6667, 0.4541], ["N", 0.3333, 1.0, 0.4541], ["N", 0.1667, 0.1667, 0.4541], ["N", 0.3333, 0.5, 0.4541], ["N", 0.5, 0.8333, 0.4541], ["N", 0.5, 0.3333, 0.4541], ["N", 0.6667, 0.6667, 0.4541], ["N", 0.8333, 1.0, 0.4541], ["N", 0.6667, 0.1667, 0.4541], ["N", 0.8333, 0.5, 0.4541], ["N", 0.0, 0.8333, 0.4541], ["N", 1.0, 0.3333, 0.4541], ["Ga", 0.1667, 0.6667, 0.4141], ["Ga", 0.3333, 1.0, 0.4141], ["Ga", 0.1667, 0.1667, 0.4141], ["Ga", 0.3333, 0.5, 0.4141], ["Ga", 0.5, 0.8333, 0.4141], ["Ga", 0.5, 0.3333, 0.4141], ["Ga", 0.6667, 0.6667, 0.4141], ["Ga", 0.8333, 1.0, 0.4141], ["Ga", 0.6667, 0.1667, 0.4141], ["Ga", 0.8333, 0.5, 0.4141], ["Ga", 0.0, 0.8333, 0.4141], ["Ga", 1.0, 0.3333, 0.4141], ["N", 0.0, 0.5, 0.401], ["N", 0.1667, 0.8333, 0.401], ["N", 0.0, 0.0, 0.401], ["N", 0.1667, 0.3333, 0.401], ["N", 0.3333, 0.6667, 0.401], ["N", 0.3333, 0.1667, 0.401], ["N", 0.5, 0.5, 0.401], ["N", 0.6667, 0.8333, 0.401], ["N", 0.5, 0.0, 0.401], ["N", 0.6667, 0.3333, 0.401], ["N", 0.8333, 0.6667, 0.401], ["N", 0.8333, 0.1667, 0.401], ["Ga", 0.0, 0.5, 0.361], ["Ga", 0.1667, 0.8333, 0.361], ["Ga", 0.0, 0.0, 0.361], ["Ga", 0.1667, 0.3333, 0.361], ["Ga", 0.3333, 0.6667, 0.361], ["Ga", 0.3333, 0.1667, 0.361], ["Ga", 0.5, 0.5, 0.361], ["Ga", 0.6667, 0.8333, 0.361], ["Ga", 0.5, 0.0, 0.361], ["Ga", 0.6667, 0.3333, 0.361], ["Ga", 0.8333, 0.6667, 0.361], ["Ga", 0.8333, 0.1667, 0.361], ["N", 0.1667, 0.6667, 0.348], ["N", 0.3333, 1.0, 0.348], ["N", 0.1667, 0.1667, 0.348], ["N", 0.3333, 0.5, 0.348], ["N", 0.5, 0.8333, 0.348], ["N", 0.5, 0.3333, 0.348], ["N", 0.6667, 0.6667, 0.348], ["N", 0.8333, 1.0, 0.348], ["N", 0.6667, 0.1667, 0.348], ["N", 0.8333, 0.5, 0.348], ["N", 0.0, 0.8333, 0.348], ["N", 1.0, 0.3333, 0.348], ["H", 0.3333, 1.0, 0.3271], ["H", 0.1667, 0.1667, 0.3271], ["H", 0.3333, 0.5, 0.3271], ["H", 0.5, 0.8333, 0.3271], ["H", 0.6667, 0.6667, 0.3271], ["H", 0.6667, 0.1667, 0.3271], ["H", 0.8333, 0.5, 0.3271], ["H", 0.0, 0.8333, 0.3271], ["H", 1.0, 0.3333, 0.3271], ["Ga", 0.9999, 0.5037, 0.9991], ["Ga", 0.1679, 0.8361, 0.0011], ["Ga", 0.0046, 0.9996, 0.9995], ["Ga", 0.1693, 0.3369, 0.001], ["Ga", 0.3347, 0.6693, 0.002], ["Ga", 0.3322, 0.1699, 0.0001], ["Ga", 0.5025, 0.5019, 1.0], ["Ga", 0.6667, 0.838, 0.0064], ["Ga", 0.4972, 0.0049, 0.9976], ["Ga", 0.6701, 0.3349, 0.9993], ["Ga", 0.8343, 0.6655, 0.0007], ["Ga", 0.841, 0.1734, 0.9963], ["N", 0.1673, 0.668, 0.0133], ["N", 0.3349, 0.0053, 0.0137], ["N", 0.1649, 0.1694, 0.0139], ["N", 0.3371, 0.501, 0.0135], ["N", 0.5009, 0.8398, 0.0134], ["N", 0.5035, 0.3371, 0.0123], ["N", 0.666, 0.6696, 0.0133], ["N", 0.8368, 0.0045, 0.0115], ["N", 0.6699, 0.1649, 0.0115], ["N", 0.8333, 0.5004, 0.0141], ["N", 0.9981, 0.8321, 0.0136], ["N", 0.003, 0.3371, 0.0129], ["Ga", 0.1655, 0.6662, 0.053], ["Ga", 0.3341, 0.001, 0.0529], ["Ga", 0.1668, 0.1672, 0.0532], ["Ga", 0.3337, 0.4994, 0.0533], ["Ga", 0.4989, 0.835, 0.0537], ["Ga", 0.5009, 0.3334, 0.0526], ["Ga", 0.6667, 0.6655, 0.0537], ["Ga", 0.8362, 0.0035, 0.0529], ["Ga", 0.6673, 0.166, 0.0517], ["Ga", 0.8334, 0.4993, 0.0531], ["Ga", 0.9998, 0.8332, 0.0531], ["Ga", 0.0, 0.3339, 0.0525], ["N", 0.0, 0.5, 0.0661], ["N", 0.1667, 0.8333, 0.0661], ["N", 0.0, 0.0, 0.0661], ["N", 0.1667, 0.3333, 0.0661], ["N", 0.3333, 0.6667, 0.0661], ["N", 0.3333, 0.1667, 0.0661], ["N", 0.5, 0.5, 0.0661], ["N", 0.6667, 0.8333, 0.0661], ["N", 0.5, 0.0, 0.0661], ["N", 0.6667, 0.3333, 0.0661], ["N", 0.8333, 0.6667, 0.0661], ["N", 0.8333, 0.1667, 0.0661], ["Ga", 0.0, 0.5, 0.1061], ["Ga", 0.1667, 0.8333, 0.1061], ["Ga", 0.0, 0.0, 0.1061], ["Ga", 0.1667, 0.3333, 0.1061], ["Ga", 0.3333, 0.6667, 0.1061], ["Ga", 0.3333, 0.1667, 0.1061], ["Ga", 0.5, 0.5, 0.1061], ["Ga", 0.6667, 0.8333, 0.1061], ["Ga", 0.5, 0.0, 0.1061], ["Ga", 0.6667, 0.3333, 0.1061], ["Ga", 0.8333, 0.6667, 0.1061], ["Ga", 0.8333, 0.1667, 0.1061], ["N", 0.1667, 0.6667, 0.1192], ["N", 0.3333, 1.0, 0.1192], ["N", 0.1667, 0.1667, 0.1192], ["N", 0.3333, 0.5, 0.1192], ["N", 0.5, 0.8333, 0.1192], ["N", 0.5, 0.3333, 0.1192], ["N", 0.6667, 0.6667, 0.1192], ["N", 0.8333, 1.0, 0.1192], ["N", 0.6667, 0.1667, 0.1192], ["N", 0.8333, 0.5, 0.1192], ["N", 0.0, 0.8333, 0.1192], ["N", 1.0, 0.3333, 0.1192], ["Ga", 0.1667, 0.6667, 0.1592], ["Ga", 0.3333, 1.0, 0.1592], ["Ga", 0.1667, 0.1667, 0.1592], ["Ga", 0.3333, 0.5, 0.1592], ["Ga", 0.5, 0.8333, 0.1592], ["Ga", 0.5, 0.3333, 0.1592], ["Ga", 0.6667, 0.6667, 0.1592], ["Ga", 0.8333, 1.0, 0.1592], ["Ga", 0.6667, 0.1667, 0.1592], ["Ga", 0.8333, 0.5, 0.1592], ["Ga", 0.0, 0.8333, 0.1592], ["Ga", 1.0, 0.3333, 0.1592], ["N", 0.0, 0.5, 0.1723], ["N", 0.1667, 0.8333, 0.1723], ["N", 0.0, 0.0, 0.1723], ["N", 0.1667, 0.3333, 0.1723], ["N", 0.3333, 0.6667, 0.1723], ["N", 0.3333, 0.1667, 0.1723], ["N", 0.5, 0.5, 0.1723], ["N", 0.6667, 0.8333, 0.1723], ["N", 0.5, 0.0, 0.1723], ["N", 0.6667, 0.3333, 0.1723], ["N", 0.8333, 0.6667, 0.1723], ["N", 0.8333, 0.1667, 0.1723], ["Ga", 0.0, 0.5, 0.2123], ["Ga", 0.1667, 0.8333, 0.2123], ["Ga", 0.0, 0.0, 0.2123], ["Ga", 0.1667, 0.3333, 0.2123], ["Ga", 0.3333, 0.6667, 0.2123], ["Ga", 0.3333, 0.1667, 0.2123], ["Ga", 0.5, 0.5, 0.2123], ["Ga", 0.6667, 0.8333, 0.2123], ["Ga", 0.5, 0.0, 0.2123], ["Ga", 0.6667, 0.3333, 0.2123], ["Ga", 0.8333, 0.6667, 0.2123], ["Ga", 0.8333, 0.1667, 0.2123], ["N", 0.1667, 0.6667, 0.2254], ["N", 0.3333, 1.0, 0.2254], ["N", 0.1667, 0.1667, 0.2254], ["N", 0.3333, 0.5, 0.2254], ["N", 0.5, 0.8333, 0.2254], ["N", 0.5, 0.3333, 0.2254], ["N", 0.6667, 0.6667, 0.2254], ["N", 0.8333, 1.0, 0.2254], ["N", 0.6667, 0.1667, 0.2254], ["N", 0.8333, 0.5, 0.2254], ["N", 0.0, 0.8333, 0.2254], ["N", 1.0, 0.3333, 0.2254], ["H", 0.3333, 1.0, 0.2462], ["H", 0.1667, 0.1667, 0.2462], ["H", 0.3333, 0.5, 0.2462], ["H", 0.5, 0.8333, 0.2462], ["H", 0.6667, 0.6667, 0.2462], ["H", 0.6667, 0.1667, 0.2462], ["H", 0.8333, 0.5, 0.2462], ["H", 0.0, 0.8333, 0.2462], ["H", 1.0, 0.3333, 0.2462], ["N", 0.2541, 0.011, 0.9203], ["O", 0.5211, 0.0377, 0.6129], ["Ge", 0.0988, 0.4096, 0.6695], ["O", 0.1358, 0.7127, 0.8231], ["Ge", 0.1735, 0.0837, 0.9434], ["Ge", 0.6781, 0.6254, 0.9417], ["O", 0.3633, 0.6731, 0.9656], ["O", 0.4942, 0.7826, 0.6673], ["O", 0.1867, 0.5674, 0.7399], ["O", 0.9679, 0.3767, 0.6938], ["Ge", 0.1461, 0.4101, 0.7555], ["Ge", 0.8016, 0.0807, 0.8695], ["N", 0.9162, 0.6261, 0.7794], ["Ge", 0.9451, 0.3905, 0.889], ["Ge", 0.9875, 0.7043, 0.7455], ["O", 0.1757, 0.0937, 0.7544], ["Ge", 0.1219, 0.2011, 0.6294], ["O", 0.0175, 0.0088, 0.9626], ["O", 0.6256, 0.9888, 0.7792], ["Ge", 0.7288, 0.8851, 0.9048], ["O", 0.4182, 0.9621, 0.8231], ["Ge", 0.7758, 0.6475, 0.673], ["Ge", 0.8377, 0.1395, 0.6435], ["N", 0.8329, 0.9268, 0.8716], ["Ge", 0.6609, 0.3962, 0.8987], ["Ge", 0.6031, 0.4867, 0.843], ["O", 0.1702, 0.8072, 0.7459], ["N", 0.0159, 0.2353, 0.6542], ["O", 0.7258, 0.8013, 0.9352], ["Ge", 0.2488, 0.0491, 0.7819], ["Ge", 0.8445, 0.9308, 0.6918], ["O", 0.5035, 0.5301, 0.9593], ["O", 0.4234, 0.3881, 0.8469], ["O", 0.9777, 0.5031, 0.9623], ["O", 0.702, 0.5911, 0.7054], ["O", 0.3286, 0.1811, 0.8063], ["O", 0.932, 0.8227, 0.7378], ["Ge", 0.4691, 0.9414, 0.8559], ["Ge", 0.3632, 0.1168, 0.8925], ["O", 0.3148, 0.1962, 0.9642], ["O", 0.1632, 0.7933, 0.6134], ["O", 0.2672, 0.4553, 0.6797], ["Ge", 0.0021, 0.0015, 0.7434], ["O", 0.6291, 0.8253, 0.6112], ["Ge", 0.3083, 0.9105, 0.9427], ["O", 0.9019, 0.2597, 0.8637], ["O", 0.645, 0.6546, 0.6544], ["O", 0.6876, 0.4195, 0.8631], ["O", 0.7806, 0.9646, 0.6587], ["O", 0.0211, 0.0403, 0.6131], ["O", 0.3911, 0.0328, 0.7707], ["O", 0.7874, 0.0678, 0.9063], ["O", 0.6517, 0.5022, 0.809], ["O", 0.2662, 0.2425, 0.6506], ["O", 0.0153, 0.4212, 0.8139], ["Ge", 0.865, 0.4535, 0.6947], ["Ge", 0.5102, 0.765, 0.7031], ["Ge", 0.8347, 0.3544, 0.9478], ["O", 0.1168, 0.1768, 0.9218], ["O", 0.677, 0.3216, 0.9623], ["O", 0.2018, 0.3327, 0.7316], ["Ge", 0.1607, 0.3974, 0.8185], ["O", 0.1395, 0.2434, 0.8332], ["Ge", 0.6029, 0.1867, 0.6321], ["O", 0.2342, 0.4177, 0.7858], ["O", 0.4375, 0.3451, 0.7086], ["O", 0.3114, 0.6441, 0.61], ["O", 0.6771, 0.5557, 0.9104], ["O", 0.497, 0.4571, 0.6125], ["O", 0.6479, 0.0064, 0.8496], ["Ge", 0.3398, 0.4305, 0.7092], ["O", 0.9032, 0.8226, 0.6785], ["O", 0.8826, 0.0164, 0.7638], ["Ge", 0.3757, 0.7238, 0.9009], ["O", 0.9931, 0.5073, 0.6104], ["N", 0.8762, 0.2126, 0.9578], ["O", 0.345, 0.156, 0.607], ["O", 0.525, 0.2653, 0.6503], ["Ge", 0.0321, 0.2548, 0.938], ["O", 0.4132, 0.8295, 0.7196], ["Ge", 0.412, 0.2967, 0.6294], ["O", 0.4576, 0.6041, 0.7189], ["Ge", 0.7879, 0.8029, 0.8434], ["O", 0.6252, 0.4442, 0.7549], ["N", 0.3344, 0.769, 0.8677], ["O", 0.9801, 0.0605, 0.7108], ["Ge", 0.8423, 0.5096, 0.6253], ["N", 0.8027, 0.3711, 0.9109], ["O", 0.7123, 0.3431, 0.6101], ["Ge", 0.0079, 0.7422, 0.8092], ["O", 0.2569, 0.1102, 0.8649], ["O", 0.1319, 0.574, 0.6565], ["O", 0.5547, 0.8271, 0.8974], ["O", 0.7519, 0.8525, 0.8116], ["O", 0.6901, 0.8659, 0.7106], ["O", 0.9643, 0.3182, 0.7599], ["Ge", 0.287, 0.2243, 0.8378], ["O", 0.3603, 0.7683, 0.7783], ["Ge", 0.4571, 0.9425, 0.7896], ["Ge", 0.6239, 0.7945, 0.6448], ["O", 0.3523, 0.56, 0.9128], ["O", 0.4768, 0.0616, 0.8801], ["O", 0.0967, 0.9123, 0.7964], ["O", 0.2848, 0.7681, 0.9234], ["O", 0.9454, 0.5883, 0.7187], ["O", 0.6383, 0.6513, 0.8543], ["O", 0.4833, 0.2835, 0.9052], ["O", 0.1905, 0.3772, 0.9613], ["O", 0.8158, 0.142, 0.6092], ["Ge", 0.1804, 0.6388, 0.8498], ["O", 0.4666, 0.9853, 0.9607], ["O", 0.7939, 0.6284, 0.9647], ["O", 0.7405, 0.3198, 0.7895], ["O", 0.0404, 0.5517, 0.8727], ["N", 0.8403, 0.5309, 0.6623], ["O", 0.9069, 0.744, 0.8365], ["Ge", 0.8864, 0.301, 0.7922], ["O", 0.827, 0.6426, 0.611], ["O", 0.0548, 0.3808, 0.9136], ["O", 0.8581, 0.1493, 0.8091], ["O", 0.7197, 0.1868, 0.6569], ["O", 0.6993, 0.3371, 0.7084], ["O", 0.2548, 0.5364, 0.8402], ["Ge", 0.2887, 0.7452, 0.7455], ["Ge", 0.6112, 0.4236, 0.7195], ["Ge", 0.3422, 0.5308, 0.9478], ["O", 0.1831, 0.3441, 0.6078], ["Ge", 0.7376, 0.4749, 0.7823], ["O", 0.1661, 0.8548, 0.9646], ["Ge", 0.1704, 0.6468, 0.6238], ["Ge", 0.7755, 0.991, 0.7914]]}, "structure_after_r2scan": {"lattice_angstrom": [[9.567, 5.524, 0.0], [-9.567, 5.524, 0.0], [0.0, 0.0, 48.938]], "sites_fractional": [["Ga", 0.9977, 0.4962, 0.5707], ["Ga", 0.1665, 0.8286, 0.576], ["Ga", 0.0041, 0.0053, 0.5758], ["Ga", 0.1692, 0.334, 0.5715], ["Ga", 0.3336, 0.6642, 0.5731], ["Ga", 0.3323, 0.1627, 0.5706], ["Ga", 0.4965, 0.4917, 0.5754], ["Ga", 0.6623, 0.8309, 0.5745], ["Ga", 0.5003, 0.0031, 0.5752], ["Ga", 0.6689, 0.3324, 0.5707], ["Ga", 0.8326, 0.6669, 0.5735], ["Ga", 0.8322, 0.1612, 0.5727], ["N", 0.165, 0.6634, 0.5599], ["N", 0.3307, 0.9924, 0.5605], ["N", 0.1659, 0.1654, 0.5591], ["N", 0.3376, 0.5007, 0.5598], ["N", 0.4985, 0.8354, 0.5611], ["N", 0.5026, 0.3317, 0.5594], ["N", 0.6629, 0.6634, 0.5619], ["N", 0.8324, 0.9939, 0.561], ["N", 0.6671, 0.1649, 0.5598], ["N", 0.8335, 0.5008, 0.5593], ["N", 0.002, 0.8355, 0.5625], ["N", 0.9973, 0.3297, 0.5598], ["Ga", 0.1672, 0.6674, 0.5203], ["Ga", 0.333, 0.9978, 0.5207], ["Ga", 0.1658, 0.1658, 0.5199], ["Ga", 0.3347, 0.5005, 0.5204], ["Ga", 0.4999, 0.8342, 0.521], ["Ga", 0.5003, 0.3339, 0.5199], ["Ga", 0.6655, 0.666, 0.5213], ["Ga", 0.8335, 0.9985, 0.5209], ["Ga", 0.6662, 0.1656, 0.5202], ["Ga", 0.8334, 0.5006, 0.5196], ["Ga", 0.0012, 0.8346, 0.5216], ["Ga", 0.9995, 0.3325, 0.52], ["N", 0.0, 0.5, 0.5072], ["N", 0.1667, 0.8333, 0.5072], ["N", 0.0, 0.0, 0.5072], ["N", 0.1667, 0.3333, 0.5072], ["N", 0.3333, 0.6667, 0.5072], ["N", 0.3333, 0.1667, 0.5072], ["N", 0.5, 0.5, 0.5072], ["N", 0.6667, 0.8333, 0.5072], ["N", 0.5, 0.0, 0.5072], ["N", 0.6667, 0.3333, 0.5072], ["N", 0.8333, 0.6667, 0.5072], ["N", 0.8333, 0.1667, 0.5072], ["Ga", 0.0, 0.5, 0.4672], ["Ga", 0.1667, 0.8333, 0.4672], ["Ga", 0.0, 0.0, 0.4672], ["Ga", 0.1667, 0.3333, 0.4672], ["Ga", 0.3333, 0.6667, 0.4672], ["Ga", 0.3333, 0.1667, 0.4672], ["Ga", 0.5, 0.5, 0.4672], ["Ga", 0.6667, 0.8333, 0.4672], ["Ga", 0.5, 0.0, 0.4672], ["Ga", 0.6667, 0.3333, 0.4672], ["Ga", 0.8333, 0.6667, 0.4672], ["Ga", 0.8333, 0.1667, 0.4672], ["N", 0.1667, 0.6667, 0.4541], ["N", 0.3333, 1.0, 0.4541], ["N", 0.1667, 0.1667, 0.4541], ["N", 0.3333, 0.5, 0.4541], ["N", 0.5, 0.8333, 0.4541], ["N", 0.5, 0.3333, 0.4541], ["N", 0.6667, 0.6667, 0.4541], ["N", 0.8333, 1.0, 0.4541], ["N", 0.6667, 0.1667, 0.4541], ["N", 0.8333, 0.5, 0.4541], ["N", 0.0, 0.8333, 0.4541], ["N", 1.0, 0.3333, 0.4541], ["Ga", 0.1667, 0.6667, 0.4141], ["Ga", 0.3333, 1.0, 0.4141], ["Ga", 0.1667, 0.1667, 0.4141], ["Ga", 0.3333, 0.5, 0.4141], ["Ga", 0.5, 0.8333, 0.4141], ["Ga", 0.5, 0.3333, 0.4141], ["Ga", 0.6667, 0.6667, 0.4141], ["Ga", 0.8333, 1.0, 0.4141], ["Ga", 0.6667, 0.1667, 0.4141], ["Ga", 0.8333, 0.5, 0.4141], ["Ga", 0.0, 0.8333, 0.4141], ["Ga", 1.0, 0.3333, 0.4141], ["N", 0.0, 0.5, 0.401], ["N", 0.1667, 0.8333, 0.401], ["N", 0.0, 0.0, 0.401], ["N", 0.1667, 0.3333, 0.401], ["N", 0.3333, 0.6667, 0.401], ["N", 0.3333, 0.1667, 0.401], ["N", 0.5, 0.5, 0.401], ["N", 0.6667, 0.8333, 0.401], ["N", 0.5, 0.0, 0.401], ["N", 0.6667, 0.3333, 0.401], ["N", 0.8333, 0.6667, 0.401], ["N", 0.8333, 0.1667, 0.401], ["Ga", 0.0, 0.5, 0.361], ["Ga", 0.1667, 0.8333, 0.361], ["Ga", 0.0, 0.0, 0.361], ["Ga", 0.1667, 0.3333, 0.361], ["Ga", 0.3333, 0.6667, 0.361], ["Ga", 0.3333, 0.1667, 0.361], ["Ga", 0.5, 0.5, 0.361], ["Ga", 0.6667, 0.8333, 0.361], ["Ga", 0.5, 0.0, 0.361], ["Ga", 0.6667, 0.3333, 0.361], ["Ga", 0.8333, 0.6667, 0.361], ["Ga", 0.8333, 0.1667, 0.361], ["N", 0.1667, 0.6667, 0.348], ["N", 0.3333, 1.0, 0.348], ["N", 0.1667, 0.1667, 0.348], ["N", 0.3333, 0.5, 0.348], ["N", 0.5, 0.8333, 0.348], ["N", 0.5, 0.3333, 0.348], ["N", 0.6667, 0.6667, 0.348], ["N", 0.8333, 1.0, 0.348], ["N", 0.6667, 0.1667, 0.348], ["N", 0.8333, 0.5, 0.348], ["N", 0.0, 0.8333, 0.348], ["N", 1.0, 0.3333, 0.348], ["H", 0.3333, 1.0, 0.3271], ["H", 0.1667, 0.1667, 0.3271], ["H", 0.3333, 0.5, 0.3271], ["H", 0.5, 0.8333, 0.3271], ["H", 0.6667, 0.6667, 0.3271], ["H", 0.6667, 0.1667, 0.3271], ["H", 0.8333, 0.5, 0.3271], ["H", 0.0, 0.8333, 0.3271], ["H", 1.0, 0.3333, 0.3271], ["Ga", 0.9992, 0.5035, 0.9988], ["Ga", 0.1671, 0.8361, 0.001], ["Ga", 0.0042, 0.9999, 0.9995], ["Ga", 0.1683, 0.3369, 0.0008], ["Ga", 0.3342, 0.6694, 0.0017], ["Ga", 0.3316, 0.1699, 0.0], ["Ga", 0.5018, 0.502, 0.0001], ["Ga", 0.6665, 0.838, 0.006], ["Ga", 0.4956, 0.0038, 0.9973], ["Ga", 0.6692, 0.3346, 0.9991], ["Ga", 0.8335, 0.6652, 0.0006], ["Ga", 0.84, 0.1734, 0.9962], ["N", 0.1668, 0.6678, 0.0131], ["N", 0.3344, 0.0053, 0.0136], ["N", 0.1648, 0.17, 0.0138], ["N", 0.3365, 0.501, 0.0133], ["N", 0.5004, 0.8395, 0.0132], ["N", 0.5029, 0.3371, 0.0122], ["N", 0.6655, 0.6695, 0.0132], ["N", 0.8366, 0.0047, 0.0115], ["N", 0.6687, 0.1645, 0.0113], ["N", 0.8329, 0.5003, 0.0139], ["N", 0.9975, 0.8322, 0.0135], ["N", 0.0025, 0.3373, 0.0128], ["Ga", 0.1653, 0.6661, 0.0529], ["Ga", 0.334, 0.0011, 0.0529], ["Ga", 0.1668, 0.1674, 0.0531], ["Ga", 0.3334, 0.4993, 0.0533], ["Ga", 0.4987, 0.8351, 0.0535], ["Ga", 0.5008, 0.3334, 0.0525], ["Ga", 0.6666, 0.6656, 0.0537], ["Ga", 0.8361, 0.0035, 0.0528], ["Ga", 0.667, 0.1659, 0.0516], ["Ga", 0.8334, 0.4993, 0.053], ["Ga", 0.9998, 0.8332, 0.053], ["Ga", 0.0, 0.3341, 0.0525], ["N", 0.0, 0.5, 0.0661], ["N", 0.1667, 0.8333, 0.0661], ["N", 0.0, 0.0, 0.0661], ["N", 0.1667, 0.3333, 0.0661], ["N", 0.3333, 0.6667, 0.0661], ["N", 0.3333, 0.1667, 0.0661], ["N", 0.5, 0.5, 0.0661], ["N", 0.6667, 0.8333, 0.0661], ["N", 0.5, 0.0, 0.0661], ["N", 0.6667, 0.3333, 0.0661], ["N", 0.8333, 0.6667, 0.0661], ["N", 0.8333, 0.1667, 0.0661], ["Ga", 0.0, 0.5, 0.1061], ["Ga", 0.1667, 0.8333, 0.1061], ["Ga", 0.0, 0.0, 0.1061], ["Ga", 0.1667, 0.3333, 0.1061], ["Ga", 0.3333, 0.6667, 0.1061], ["Ga", 0.3333, 0.1667, 0.1061], ["Ga", 0.5, 0.5, 0.1061], ["Ga", 0.6667, 0.8333, 0.1061], ["Ga", 0.5, 0.0, 0.1061], ["Ga", 0.6667, 0.3333, 0.1061], ["Ga", 0.8333, 0.6667, 0.1061], ["Ga", 0.8333, 0.1667, 0.1061], ["N", 0.1667, 0.6667, 0.1192], ["N", 0.3333, 1.0, 0.1192], ["N", 0.1667, 0.1667, 0.1192], ["N", 0.3333, 0.5, 0.1192], ["N", 0.5, 0.8333, 0.1192], ["N", 0.5, 0.3333, 0.1192], ["N", 0.6667, 0.6667, 0.1192], ["N", 0.8333, 1.0, 0.1192], ["N", 0.6667, 0.1667, 0.1192], ["N", 0.8333, 0.5, 0.1192], ["N", 0.0, 0.8333, 0.1192], ["N", 1.0, 0.3333, 0.1192], ["Ga", 0.1667, 0.6667, 0.1592], ["Ga", 0.3333, 1.0, 0.1592], ["Ga", 0.1667, 0.1667, 0.1592], ["Ga", 0.3333, 0.5, 0.1592], ["Ga", 0.5, 0.8333, 0.1592], ["Ga", 0.5, 0.3333, 0.1592], ["Ga", 0.6667, 0.6667, 0.1592], ["Ga", 0.8333, 1.0, 0.1592], ["Ga", 0.6667, 0.1667, 0.1592], ["Ga", 0.8333, 0.5, 0.1592], ["Ga", 0.0, 0.8333, 0.1592], ["Ga", 1.0, 0.3333, 0.1592], ["N", 0.0, 0.5, 0.1723], ["N", 0.1667, 0.8333, 0.1723], ["N", 0.0, 0.0, 0.1723], ["N", 0.1667, 0.3333, 0.1723], ["N", 0.3333, 0.6667, 0.1723], ["N", 0.3333, 0.1667, 0.1723], ["N", 0.5, 0.5, 0.1723], ["N", 0.6667, 0.8333, 0.1723], ["N", 0.5, 0.0, 0.1723], ["N", 0.6667, 0.3333, 0.1723], ["N", 0.8333, 0.6667, 0.1723], ["N", 0.8333, 0.1667, 0.1723], ["Ga", 0.0, 0.5, 0.2123], ["Ga", 0.1667, 0.8333, 0.2123], ["Ga", 0.0, 0.0, 0.2123], ["Ga", 0.1667, 0.3333, 0.2123], ["Ga", 0.3333, 0.6667, 0.2123], ["Ga", 0.3333, 0.1667, 0.2123], ["Ga", 0.5, 0.5, 0.2123], ["Ga", 0.6667, 0.8333, 0.2123], ["Ga", 0.5, 0.0, 0.2123], ["Ga", 0.6667, 0.3333, 0.2123], ["Ga", 0.8333, 0.6667, 0.2123], ["Ga", 0.8333, 0.1667, 0.2123], ["N", 0.1667, 0.6667, 0.2254], ["N", 0.3333, 1.0, 0.2254], ["N", 0.1667, 0.1667, 0.2254], ["N", 0.3333, 0.5, 0.2254], ["N", 0.5, 0.8333, 0.2254], ["N", 0.5, 0.3333, 0.2254], ["N", 0.6667, 0.6667, 0.2254], ["N", 0.8333, 1.0, 0.2254], ["N", 0.6667, 0.1667, 0.2254], ["N", 0.8333, 0.5, 0.2254], ["N", 0.0, 0.8333, 0.2254], ["N", 1.0, 0.3333, 0.2254], ["H", 0.3333, 1.0, 0.2462], ["H", 0.1667, 0.1667, 0.2462], ["H", 0.3333, 0.5, 0.2462], ["H", 0.5, 0.8333, 0.2462], ["H", 0.6667, 0.6667, 0.2462], ["H", 0.6667, 0.1667, 0.2462], ["H", 0.8333, 0.5, 0.2462], ["H", 0.0, 0.8333, 0.2462], ["H", 1.0, 0.3333, 0.2462], ["N", 0.2503, 0.0083, 0.9202], ["O", 0.5129, 0.0376, 0.6126], ["Ge", 0.0888, 0.4052, 0.6698], ["O", 0.1304, 0.7098, 0.8234], ["Ge", 0.1726, 0.0831, 0.9433], ["Ge", 0.6764, 0.6229, 0.9417], ["O", 0.361, 0.672, 0.9652], ["O", 0.4821, 0.7688, 0.6675], ["O", 0.166, 0.5583, 0.7398], ["O", 0.9574, 0.3736, 0.694], ["Ge", 0.1245, 0.401, 0.7555], ["Ge", 0.7995, 0.0791, 0.8696], ["N", 0.9063, 0.6182, 0.78], ["Ge", 0.9428, 0.3881, 0.8889], ["Ge", 0.9733, 0.6973, 0.7459], ["O", 0.168, 0.0839, 0.7537], ["Ge", 0.1129, 0.1974, 0.6297], ["O", 0.0165, 0.0121, 0.9626], ["O", 0.6146, 0.9745, 0.7784], ["Ge", 0.7245, 0.8852, 0.9051], ["O", 0.4131, 0.9532, 0.8229], ["Ge", 0.765, 0.6419, 0.6729], ["Ge", 0.8277, 0.1348, 0.6437], ["N", 0.8229, 0.9208, 0.8715], ["Ge", 0.656, 0.3922, 0.8984], ["Ge", 0.5921, 0.4825, 0.8431], ["O", 0.156, 0.8, 0.7456], ["N", 0.0061, 0.2314, 0.6544], ["O", 0.7225, 0.7979, 0.9349], ["Ge", 0.2392, 0.0402, 0.7816], ["Ge", 0.8297, 0.9228, 0.6926], ["O", 0.5022, 0.5294, 0.9593], ["O", 0.4123, 0.3825, 0.8462], ["O", 0.9765, 0.5016, 0.962], ["O", 0.678, 0.5822, 0.704], ["O", 0.3171, 0.1725, 0.8061], ["O", 0.9143, 0.8148, 0.7396], ["Ge", 0.4656, 0.9378, 0.8559], ["Ge", 0.3568, 0.1133, 0.8921], ["O", 0.3146, 0.1939, 0.9641], ["O", 0.1601, 0.7912, 0.6135], ["O", 0.256, 0.4496, 0.6806], ["Ge", 0.9923, 0.9953, 0.7439], ["O", 0.6203, 0.8251, 0.6113], ["Ge", 0.3034, 0.9062, 0.9424], ["O", 0.899, 0.258, 0.8634], ["O", 0.6409, 0.6508, 0.6524], ["O", 0.6793, 0.416, 0.8627], ["O", 0.7687, 0.9597, 0.6594], ["O", 0.0141, 0.0368, 0.6132], ["O", 0.3822, 0.0244, 0.7707], ["O", 0.7932, 0.07, 0.9065], ["O", 0.6411, 0.5041, 0.809], ["O", 0.2582, 0.241, 0.6508], ["O", 0.0014, 0.4149, 0.8145], ["Ge", 0.852, 0.4475, 0.6946], ["Ge", 0.4952, 0.7533, 0.7034], ["Ge", 0.8326, 0.3535, 0.9474], ["O", 0.1173, 0.1765, 0.9214], ["O", 0.6753, 0.3222, 0.9621], ["O", 0.1797, 0.3222, 0.7317], ["Ge", 0.1457, 0.3886, 0.8184], ["O", 0.1275, 0.2352, 0.833], ["Ge", 0.5952, 0.1859, 0.632], ["O", 0.2145, 0.4068, 0.7854], ["O", 0.4204, 0.3351, 0.7107], ["O", 0.3064, 0.641, 0.6102], ["O", 0.673, 0.5514, 0.9104], ["O", 0.488, 0.4546, 0.6123], ["O", 0.6446, 0.0056, 0.8502], ["Ge", 0.3233, 0.421, 0.7105], ["O", 0.8911, 0.8165, 0.6795], ["O", 0.8863, 0.0245, 0.7657], ["Ge", 0.3735, 0.7231, 0.9012], ["O", 0.9885, 0.5049, 0.6105], ["N", 0.875, 0.2123, 0.9576], ["O", 0.3351, 0.1545, 0.607], ["O", 0.5175, 0.2648, 0.6501], ["Ge", 0.0296, 0.2516, 0.9377], ["O", 0.3958, 0.8183, 0.7188], ["Ge", 0.4032, 0.2951, 0.6293], ["O", 0.4399, 0.5945, 0.7205], ["Ge", 0.7793, 0.7969, 0.8435], ["O", 0.6192, 0.4445, 0.7548], ["N", 0.335, 0.7628, 0.8673], ["O", 0.9652, 0.0522, 0.7115], ["Ge", 0.8377, 0.5076, 0.6254], ["N", 0.7993, 0.3687, 0.9105], ["O", 0.7076, 0.3415, 0.6101], ["Ge", 0.9993, 0.7349, 0.8096], ["O", 0.2486, 0.1053, 0.8647], ["O", 0.1257, 0.5711, 0.6569], ["O", 0.5509, 0.842, 0.9006], ["O", 0.7457, 0.8468, 0.8114], ["O", 0.6747, 0.8558, 0.7112], ["O", 0.9431, 0.3142, 0.7604], ["Ge", 0.2763, 0.2178, 0.8375], ["O", 0.3467, 0.7588, 0.7776], ["Ge", 0.4473, 0.932, 0.7891], ["Ge", 0.6139, 0.7884, 0.6447], ["O", 0.3553, 0.5608, 0.9127], ["O", 0.4695, 0.0582, 0.8795], ["O", 0.0863, 0.9039, 0.796], ["O", 0.2745, 0.7622, 0.9228], ["O", 0.9252, 0.5842, 0.7185], ["O", 0.628, 0.647, 0.8546], ["O", 0.4778, 0.2806, 0.9045], ["O", 0.1893, 0.3754, 0.961], ["O", 0.8073, 0.1372, 0.6094], ["Ge", 0.1773, 0.6359, 0.8497], ["O", 0.4617, 0.9811, 0.9605], ["O", 0.7946, 0.6304, 0.9646], ["O", 0.7235, 0.3142, 0.7912], ["O", 0.0382, 0.5501, 0.8729], ["N", 0.8314, 0.5272, 0.6623], ["O", 0.8987, 0.738, 0.8369], ["Ge", 0.8694, 0.2951, 0.7932], ["O", 0.8246, 0.6409, 0.6108], ["O", 0.0529, 0.3785, 0.9134], ["O", 0.8404, 0.1426, 0.8098], ["O", 0.7114, 0.1848, 0.6568], ["O", 0.6851, 0.3315, 0.708], ["O", 0.2454, 0.5294, 0.8394], ["Ge", 0.273, 0.7361, 0.745], ["Ge", 0.5976, 0.4179, 0.7196], ["Ge", 0.3409, 0.5294, 0.9477], ["O", 0.1721, 0.3401, 0.6081], ["Ge", 0.7257, 0.4709, 0.7829], ["O", 0.1624, 0.8531, 0.9646], ["Ge", 0.1657, 0.6442, 0.6241], ["Ge", 0.7667, 0.9856, 0.7917]]}, "definitions": "The barrier for holes is the channel's valence edge less the insulator's, and that for electrons is the insulator's conduction edge less the channel's. By our own rule, the glass's valence edge passes over one filled level for every 20 anions, which in oxides usually puts it 0.2 to 0.7 eV under the highest, and with nitrogen can put it further. Its conduction edge passes over up to as many empty levels that are spread over fewer than ten atoms.", "run_times": ["r²SCAN and HSE06 on the channel's crystal (4 atoms): 11 s on 16 vCPUs (Intel Xeon).", "melt, quench and vibrations of the glass with PET-MAD, 6 runs (116 atoms): 1,190 to 2,680 s each on 4 vCPUs (AMD EPYC, Intel Xeon).", "r²SCAN relaxation of the glass in the DFT code, 6 runs (116 atoms): 173 to 667 s each on 16 vCPUs (AMD EPYC).", "levels of the glass in the DFT code, once with HSE06 and twice with dielectric-dependent PBE0, 6 runs (116 atoms): 464 to 934 s each on 16 vCPUs (AMD EPYC).", "melt and quench of the insulator on the channel with PET-MAD, 10 runs (299 atoms): 878 to 6,453 s each on 16 vCPUs (AMD EPYC, Intel Xeon).", "r²SCAN relaxation of the stack in the DFT code, 10 runs (389 atoms): 375 to 1,985 s each on 16 vCPUs (AMD EPYC, Intel Xeon)."]}